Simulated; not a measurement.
{"formula": "Ni3Cu2", "space_group": "R-3m", "property": "magnetocrystalline anisotropy and orbital moments", "method": {"name": "r²SCAN with spin–orbit coupling, in the projected form, by second variation, summed by tetrahedra", "program": "dft", "known_error": "On 20 ferromagnetic metals in our tests, given their measured structures and orders, it had the measured easy direction for 16 and the anisotropy constant within a factor of two for 10, but another order can reverse its sign. r²SCAN has no unique form for spins that can tilt. On 60 random magnets with small cells, in the DFT code but with smearing, older PAW data and coarser k-meshes, the spin–orbit part in its multicollinear form, which we trust less, differed from the projected form's by a median of 21%, and had the other sign for 6. In the projected form, second variation came within 10% of self-consistent runs for 56 of the 58 of those that had both."}, "notes": ["These values belong to the calculated collinear order, which may well not be the real one, and another order would have others.", "The anisotropy is for 0 K, and includes the dipolar energy. We haven't tested the orbital moments against measurements.", "The remaining notes are on the crystal's structure and ground state.", "r²SCAN can give a metal moments that are too large, or that the real one lacks, and can choose the wrong order."], "caution": "The crystal's structure or ground state is in some doubt; see the notes after the results.", "structure": {"cell": {"a": 2.482, "c": 30.509}, "sites": [["Ni", "3a", 0, 0, 0], ["Ni", "6c", 0, 0, 0.3984], ["Cu", "6c", 0, 0, 0.2009]], "relaxed_in": "r²SCAN", "starting_structure": "a calculated one from the Alexandria database"}, "values": {"anisotropy_constant_MJ_per_m3": -0.68, "anisotropy_energy_meV_per_magnetic_atom": -0.077, "easy_plane_at_right_angles_to": "c", "direction_is_clear_of_the_k_point_error": true, "orbital_moments_μB": {"spins along c": {"Ni1": 0.047, "Ni2": 0.052}, "spins along a": {"Ni1": 0.052, "Ni2": 0.049}}}, "ground_state": {"method": "r²SCAN", "program": "dft", "energy_above_hull_meV_per_atom": 20, "magnetic_order": "antiferromagnetic", "kind_of_order_is_decided_in_this_method": false}, "notes_on_the_results": {"notes": ["In the calculated order, spins are parallel out to 6.07 Å, and opposed in all of the Ni2–Ni2 pairs at 6.20 Å and in none at 6.52 Å. An element's sites are numbered as they come in the structure. The real crystal's pattern can be another.", "Spin–orbit coupling is added to the collinear state by second variation. In r²SCAN the spin moments within atomic spheres are Ni1 ±0.81, Ni2 ±0.69 μB.", "The spins lie in the plane at right angles to c. Along c they cost 0.077 meV per magnetic atom more, so K = −0.68 MJ/m³, to within about 0.03 from the k-points and how they are summed.", "In meV per magnetic atom, the energy along a less that along c is made of −0.059 from spin–orbit coupling in second variation with smearing, −0.004 from removing the smearing and −0.014 from the dipolar fields between the atoms (without a sample's shape). Half the change in each element's spin–orbit energy is Ni −0.061, Cu +0.002. That splits what two elements cause together equally between them, and would add up to the first part if second order were exact.", "Orbital moments are means over a site's atoms, projected on orthogonalised (Löwdin) atomic orbitals, in second variation, and positive where parallel to the atom's spin.", "The dipolar part is summed over the spin density of the run without spin–orbit coupling. It leaves out each atom's field on itself, taking an atom to be all the points that lie nearest to it.", "In its projected form, r²SCAN sees the spin density only along the direction that is being tested, so a tilt of the spins away from that direction has no exchange field.", "The finest k-mesh has 3,872 points. The directions' energies are summed on it by tetrahedra, which have no smearing but converge more slowly with the k-mesh. The density, the spin and orbital moments and the elements' shares have a Gaussian smearing of 0.1 eV. The PAW data and the cutoff, of 528 eV, are the defaults of the DFT code.", "The remaining notes are on the crystal's structure and ground state.", "The magnetic order is undecided, since the lowest states are too close to rank with confidence."]}, "run_times": {"this_property": ["r²SCAN single point (10 atoms, 484 k-points, spin-polarised): 22 s on 4 vCPUs (Intel Xeon).", "NumPy and SciPy, dipolar sum over the spin density: 4 s on 4 vCPUs (Intel Xeon).", "r²SCAN single point with force-theorem magnetic anisotropy, continued from the converged state, 2 runs (10 atoms, 484 k-points, spin-polarised): 79 s and 4.7 min (3,872-point k-mesh for the non-self-consistent bands) on 4 vCPUs (Intel Xeon).", "Together these used 26 vCPU-minutes."]}}